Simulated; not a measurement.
{"film": "CoSi", "face": "CoSi(100)", "precursor": "CoH(PF3)4", "co_reactants": ["SiH4", "H2"], "about": "A calculated cycle of thermal atomic layer deposition (ALD), in growth on one face of the film itself, so it says nothing of nucleation on another material. Its values are calculated, and use a measurement only where they say so. The precursor and the process may never have been tried, and volatility wasn't calculated. * marks an adsorbed species, (g) a gas and (s) a solid. Formulas show which atoms are joined, and no multiple bonds.", "caveat": "In rev-vdW-DF2's tests of this slab with Cl, CO and an adatom, a finer k-mesh than the energies' moved an energy of adsorption by up to 0.008 eV (0.5%), a wider cell (where the site was the same) by 0.005 eV (0.3%), and more held layers by 0.01 eV (0.7%), where the percentages are of those energies' mean size. The clean slab has no moment in rev-vdW-DF2, but r²SCAN+rVV10 has a magnetic state that is 20 meV an atom lower, which isn't used.", "series": ["Thermal ALD on CoSi(100) with SiH4 and then H2, in which the metal's precursor changes", "Thermal ALD on CoSi(100) from CoH(PF3)4, in which the co-reactant changes", "Thermal ALD from CoH(PF3)4 and SiH4 and then H2, in which the film or its face changes"], "conditions": "CoH(PF3)4 at 10 Pa for 2 s, then SiH4 at 100 Pa for 10 s, then H2 at 100 Pa for 10 s, each followed by 5 s in vacuum.", "method": {"slab": "The slab was cut from the crystal at rev-vdW-DF2's lattice (a = 4.419 Å), and is 7.5 Å thick, with its lowest 50% of atoms held and Co and Si outermost. In rev-vdW-DF2 it had the lowest surface energy, by only 1 to 3%, of 29 endings of 6 low-index faces that aren't polar, each in its smallest cell, at chemical potentials midway between those of the film's equilibria with its two neighbouring solids.", "dft": "Plane-wave PAW DFT in our DFT code. Each adsorbed fragment and each step was calculated alone on a slab about 11 to 14 Å wide. Learned potentials proposed poses and paths, and rev-vdW-DF2 gave the structures and the adsorbates' harmonic vibrations. r²SCAN+rVV10, optB88-vdW and RPBE are single points on those. optB88-vdW is close kin to rev-vdW-DF2, so their agreement shows little. RPBE has no dispersion, and can leave a molecule unbound on those structures, which acts as a false barrier to its landing, so its kinetics means little for bulky precursors. r²SCAN+rVV10 would make this slab a magnet, so for states with a moment it ran without spin, and rev-vdW-DF2's change with spin was added. ", "network": "The steps were listed by rule: the loss of each ligand, the scissions of small fragments, chosen transfers of H and of ligands, and the ways to volatile products. A step outside that list may be faster. A metal complex or silane that any of our cycles doses is taken only in the pose in which it lands, even where a step makes it on the face. Some have a form that is lower by 0.2 to about 2 eV, so such a step can be far too slow.", "rates": "Harmonic transition-state theory, on the adsorbates' own modes less a saddle's lowest, with those under 50 cm⁻¹ raised to that, and ideal gases with their full entropy. There's no tunnelling, and equivalent paths count once. Diffusion and a molecule's landing in its adsorbed state are assumed to have no barrier. An atom joins or leaves a solid, with no barrier, as a bare adatom. On a flat face a lone one usually lies well above the solid, so the last ligand may leave more easily at a real step or island. A metal atom can also do so with one of the face's O, as at a kink, and in a further run with one halogen. Either can give etching, which may or may not be real. Where DFT's layers of a compound film's own elements, or of Al or Zn, gather into islands, atoms also pass straight between those and the solids, which can speed etching as well as growth, though a step's values are a lone adatom's. Other atoms first have to leave theirs.", "simulation": "Our own mean-field rate equations, with 15 sites a nm² and nothing fitted to measurements, ran from the clean face for up to 100 cycles. Residues can go on building up for thousands, so even a growth that isn't marked as still changing may later fall, or stop. By-products never return, one with a metal, Si or B but no C or H leaves no faster than its vapour pressure in that functional allows (where it isn't also a reactant, and the calculated solids and 100 Pa of O2 can make it up; RPBE's is often many powers of ten above the others', and can give false etching), and the face keeps its structure. In a cycle, residues stay on top and block the face, and a solid that their chemical potentials favour is only noted. The precursor was also run by itself, on the steps that all its cycles on this face share, and once more with its metal's carbides, nitrides, oxides and phosphides free to grow and one atomic layer of the film within reach. Any carbon of its own can also become graphite, with no barrier, in a third such run, and in no other. In those three its own O, and its N except on a nitride, are crowded as its other fragments are. No other solid has a surface of its own, so the model can miss the growth of an oxide that ends a real window. The cycles ended sooner only where they repeated exactly, or were very slow to integrate. Any others are marked as still changing if their deposit varied by over 5% plus 0.005 atoms a nm² in the last 30, unless they swing. A swing's mean can depend on the time steps. The metal and each calculated compound of the film's two elements can grow, with no barrier to nucleation or to mixing, though a bare metal atom reaches a compound only through its pure solid, and one atomic layer of the earlier film can react in each cycle, or in the whole of a reactant's run by itself. Many windows rest on that depth. Si or B that nothing takes up stays adsorbed, so its dose limits itself by assumption. Bare foreign adatoms that are under 1e-20 a site name no solid, unless the face also holds islands of them, or bare carbon chains.", "crowding": "A fragment's binding weakens as in DFT's layers of it, or of one with the same two or more atoms other than H, and steeply beyond the densest, which a small cell can make too sharp for a large ligand. Any other, and NH3, is raised by the layer's spreading pressure times its van der Waals footprint, and if it's volatile by at most its binding. Any attraction in DFT's layers is left out, unless single atoms gather into islands. A gas with a calculated vapour pressure counts as volatile above 1e-4 Pa, a sharp switch that can itself start or stop the growth. Only this cycle's own layers lend their curves, so another cycle on this face may crowd the same fragment differently. A molecule that may lie on top of the layer takes almost no room, so one that evaporates slowly can pile up past a layer. A metal complex's saddle is raised as its reactants are, and any other by the mean of its two sides. There are no hydrogen bonds between unlike species, so NH3 and H2O are hindered too much. In 5678 of our rev-vdW-DF2 calculations of a fragment or a saddle in a layer of another, made after this rule was chosen, the mean rise was 0.52 eV, and 0.80 eV by this rule, whose mean error was 0.50 eV (77% of the rises' mean size). 40% of those layers were of O, CO, Cl or F, and 75% on pure metals. A full layer can jam, since a step's products need their whole size in it, which can give a false lack of growth. Growth can be very sensitive to those sizes: making one residue 7% smaller cut one cycle's a hundredfold, and giving fragments that differ only in H their own sizes, in place of one, moved some onsets by over 200 K, in several functionals alike. The model also assumes that H crowds only H, that bare metal atoms crowd only each other, that a co-reactant's own O, N, halogen, Si, B, Al or Zn species crowd only each other (but for O beside a halide or oxide precursor), and that all the rest crowd each other. In DFT's layers those groups do crowd each other. The assumption stands in for a real layer's defects and for reactions on top of it, so the groups' amounts can add up to more than a real face holds. One further run has a single group."}, "checks_against_measurements": ["This model missed our pass mark against published processes (70% of each outcome right, and temperatures within 50 K, better than guessing their median and 75% in order). So did an earlier version, whose cases guided its changes. It ran at its own doses, on flat faces, and is fitted to no case, but wasn't built blind to any. Growth counted, self-limited or not, at any temperature that the paper tried, unless one foreign solid stayed favoured. The figures are rev-vdW-DF2's. Its new cases are too few for a pass. Of 6 processes that grew the metal, it grew it in 3, but all of those are just old cases with one more dose. In 6 that grew an oxide or a nitride, it grew no metal, but nothing else either. For 7 precursors, its temperatures of decomposition were a mean 219 K from the published ones (42% of the absolute temperature; +162 K with its sign), or 120 K (23%; +40 K) if their carbon can become graphite, against 85 K for guessing their median. Many of the published ones are only upper bounds, and one is disputed. On the old cases, which are no test of the changes, it grew the metal in 19 of the 24 that did (RPBE in 4, and rev-vdW-DF2 in 2 if every adsorbate crowds every other), and wrongly in 3 of the 11 that didn't. It was off by 78 K (16%; +58 K) in 18 lowest reported temperatures of growth, against 47 K for guessing, and by 267 K (50%; +255 K) in 8 of decomposition, or 126 K (24%; +37 K) with graphite, against 86 K. Temperatures outside 50 to 650 °C count as those ends, and without graphite 9 of the 15 precursors didn't decompose below 650 °C. Most of the processes that grew the metal burn the ligands of Ru, Rh or Ir, and none confirms the model's growth from a chloride, or of a silicide or an aluminide.", "Against the tabulated enthalpies of 26 whole reactions of 12 precursors (halides, carbonyls and RuO₄), for each molecule of precursor, the mean absolute error was 1.57 eV (47% of the mean size) in rev-vdW-DF2, 1.59 (47%) in r²SCAN+rVV10, 1.94 (57%) in optB88-vdW and 1.76 (52%) in RPBE. Every one was too far uphill in every method, so the methods' spread doesn't show this error. VASP repeated three of them in all but RPBE, and was a further 0.05 to 0.36 eV uphill (2% to 13% of the error). In rev-vdW-DF2, 93 differences between them of over 0.3 eV (5.1 on average) were 15% off, and 95% had the right sign. So rev-vdW-DF2 missed our pass mark (0.5 eV and 15%). For 3 that burn two precursors' ligands, the mean absolute error was 5.53 eV (8.9% of the mean size) in rev-vdW-DF2, 4.46 (7.1%) in r²SCAN+rVV10, 5.67 (9.1%) in optB88-vdW and 4.88 (7.8%) in RPBE. So rev-vdW-DF2 missed our pass mark (the same).", "Against 15 barriers of small molecules on Ru, Rh, Ir and NiAl, derived from measurements (three are those of functionals that match molecular beams, one of them RPBE), the mean absolute error was 0.41 eV (46% of the mean size) in rev-vdW-DF2, 0.50 (55%) in r²SCAN+rVV10, 0.35 (39%) in optB88-vdW and 0.16 (18%) in RPBE. On average rev-vdW-DF2 put the 7 from the gas 0.56 eV (77%) too low, the 5 splittings on the surface 0.29 eV (31%) too low and the 3 recombinations 0.28 eV (22%) too high. In rev-vdW-DF2, 29 differences between them of over 0.2 eV (0.87 on average) were 58% off, and 86% had the right sign. So rev-vdW-DF2 missed our pass mark (0.2 eV and 25%, with differences under 50% off and 85% right in sign). RPBE met it. Trends between faces are barely tested. No measured case had a halogen, a precursor or a large ligand, or was on Mo or a silicide.", "Against 9 binding energies of H, O and small molecules on Ru, Rh and Ir, derived from measurements, the mean absolute error was 0.33 eV (29% of the mean size) in rev-vdW-DF2, 0.49 (43%) in r²SCAN+rVV10, 0.33 (29%) in optB88-vdW and 0.29 (25%) in RPBE. In rev-vdW-DF2, all of them were too strong. RPBE's error is mostly that of NH₃ and two alkanes, which it binds too weakly or not at all. In rev-vdW-DF2, 7 differences between them of over 0.2 eV (0.61 on average) were 25% off, and 100% had the right sign. So rev-vdW-DF2 missed our pass mark (0.2 eV and 25%, with differences under 50% off and 85% right in sign). Trends between faces are barely tested. No measured case had a halogen, a precursor or a large ligand, or was on Mo or a compound."], "this_network": {"fragments": 37, "steps": {"with a saddle": 36, "with no saddle on their lowest proposed path": 6, "with an estimated top": 2, "dropped, since a fragment of theirs falls apart by itself": 1}, "layers": 9}, "how_steps_are_given": "Each functional's list is the reaction energy and the barrier (electronic, in eV), and log10 of the rate constant per second at 200, 300 and 400 °C. All are for the bare face, and count from reactants that lie apart, so crowding changes them. A rate is the constant times each reactant's coverage, and a landing's is for one site at its dose's pressure. The bonds and the prefactor are rev-vdW-DF2's, and the prefactor goes with the electronic barrier at 300 °C. The lists of fastest steps rank only scissions, chosen transfers and desorption, and not additions or most other reverse steps, which may be faster.", "cycle": {"simulation": "rev-vdW-DF2's at 650 °C", "outcome": "self-limited growth, off the film's composition, with solid SiP favoured; the precursor by itself deposits more if its residues can form Co2P", "its last cycle's balance for each Co atom, to two figures, without traces but with side reactions, which an endless supply of gas can make huge": "CoH(PF3)4(g) + 2.9 SiH4(g) → CoSi2(s) + 3.4 PF3(g) + 0.91 SiF2(g) + 5.4 H2(g) + 0.6 PH3(g)", "route": "One closed route along that cycle's net flows, for one unit of CoSi2. Others run beside it, so its net reaction needn't be the balance. On balance this route takes up no H2.", "net": {"reaction": "CoH(PF3)4(g) + 2 SiH4(g) → CoSi2(s) + 4 PF3(g) + 9/2 H2(g)", "electronic energy, and free energy at 200, 300 and 400 °C with each gas at 1 bar, in eV": {"rev-vdW-DF2": [0.3, -3.64, -4.38, -5.11], "r²SCAN+rVV10": [1.22, -2.72, -3.45, -4.19], "optB88-vdW": [0.57, -3.37, -4.1, -4.84], "RPBE": [0.18, -3.76, -4.49, -5.23]}, "agreement": "The functionals agree on the sign at 300 °C, where they differ by up to 1.04 eV, or 25% of its mean size.", "by_other_methods": {"about": "Enthalpy at 298 K, partly from measurement. The gases and the solid's free atoms are in each method, in Gaussians, with rev-vdW-DF2's vibrations. The atoms condense by their elements' measured enthalpies of sublimation (CRC Handbook, 2000), and a compound forms from its elements in rev-vdW-DF2. It has no spin–orbit coupling, whose lowering of a heavy atom would put deposition further downhill. No rate or simulation uses it. Against the tabulated enthalpies of 12 reductions of gaseous halides and oxides by H₂, the mean absolute error was 0.46 eV (20% of the mean size) in ωB97M-V, 0.55 (23%) in ωB97M(2) and 0.35 (15%) in CCSD(T). So ωB97M-V missed our pass mark (0.5 eV and 15%). On the 26 reactions by which the slabs' methods were checked, the mean absolute error was 0.72 eV (21% of the mean size) in ωB97M-V, 0.85 (25%) in ωB97M(2) and 0.32 (9.4%) in CCSD(T). On the 3 that burn ligands, the mean absolute error was 1.68 eV (2.7% of the mean size) in ωB97M-V, 1.68 (2.7%) in ωB97M(2) and 0.32 (2.1%) in CCSD(T) (on the 1 that gave a value). No scored case had Rh or Ir. The double hybrid ωB97M(2) can break down on Ni and Co complexes: it gives 4.0 eV for Ni(CO)4 → Ni + 4 CO, over twice CCSD(T)'s 1.9. No scored case had Co.", "enthalpy_at_25_°C_eV": {"ωB97M-V": -0.92, "ωB97M(2)": 2.29}}}, "doses": [{"dose": "CoH(PF3)4", "sum": "CoH(PF3)4(g) + 2 Si* → CoSi2(s) + 4 PF3(g) + 1/2 H2(g)", "steps": [{"step": "CoH(PF3)4(g) → CoH(PF3)4*", "rev-vdW-DF2": [-0.72, 0.0, 3.6, 3.6, 3.5], "r²SCAN+rVV10": [-0.84, 0.0, 3.6, 3.6, 3.5], "optB88-vdW": [-0.95, 0.0, 3.6, 3.6, 3.5], "RPBE": [0.58, 0.58, -7.4, -6.2, -5.3]}, {"step": "CoH(PF3)4* → Co(PF3)4* + H*", "note": "Its lowest proposed path had no saddle. Any further barrier is the height of a pose on that path over the lowest one.", "rev-vdW-DF2": [-0.1, 0.28, 10.2, 10.8, 11.2], "r²SCAN+rVV10": [-0.19, 0.32, 9.7, 10.4, 10.9], "optB88-vdW": [-0.12, 0.26, 10.4, 11.0, 11.4], "RPBE": [0.02, 0.27, 10.2, 10.8, 11.3], "log10_prefactor": 13.2}, {"step": "Co(PF3)4* → Co(PF3)3* + PF3*", "note": "Its top isn't a converged saddle, but is held where a learned potential's was.", "rev-vdW-DF2": [-2.46, 0.22, 8.8, 9.2, 9.5], "r²SCAN+rVV10": [-2.76, 0.1, 10.0, 10.2, 10.4], "optB88-vdW": [-2.27, 0.28, 8.1, 8.7, 9.0], "RPBE": [-1.92, 0.64, 4.3, 5.5, 6.3], "log10_prefactor": 11.1}, {"step": "Co(PF3)3* → Co(PF3)2* + PF3*", "note": "Its lowest proposed path had no saddle. Any further barrier is the height of a pose on that path over the lowest one.", "rev-vdW-DF2": [-1.13, 0.13, 11.2, 11.5, 11.6], "r²SCAN+rVV10": [-1.2, 0.28, 9.7, 10.2, 10.6], "optB88-vdW": [-1.08, 11.2, 11.4, 11.6], "RPBE": [-1.4, 0.0, 12.6, 12.6, 12.6], "log10_prefactor": 12.6}, {"step": "Co(PF3)2* → Co(PF3)* + PF3*", "note": "Its lowest proposed path had no saddle. Any further barrier is the height of a pose on that path over the lowest one.", "rev-vdW-DF2": [-0.04, 0.02, 12.1, 12.1, 12.1], "r²SCAN+rVV10": [0.04, 0.15, 10.6, 10.9, 11.1], "optB88-vdW": [-0.04, 0.0, 12.4, 12.4, 12.4], "RPBE": [-0.11, 0.0, 12.7, 12.6, 12.6], "log10_prefactor": 12.3}, {"step": "Co(PF3)* → Co* + PF3*", "rev-vdW-DF2": [0.03, 0.45, 8.0, 8.8, 9.4], "r²SCAN+rVV10": [0.13, 5.8, 7.0, 7.9], "optB88-vdW": [0.01, 0.42, 8.4, 9.1, 9.7], "RPBE": [-0.07, 0.28, 9.8, 10.3, 10.7], "bonds_at_the_saddle": "Co–P 3.86 Å", "log10_prefactor": 12.8}, {"step": "PF3* → PF3(g)", "times": "4", "rev-vdW-DF2": [1.85, 1.85, -2.2, 1.0, 3.3], "r²SCAN+rVV10": [2.22, 2.22, -6.1, -2.2, 0.5], "optB88-vdW": [1.84, 1.84, -2.1, 1.1, 3.3], "RPBE": [1.29, 1.29, 3.8, 6.0, 7.5], "log10_prefactor": 17.3}, {"step": "2 H* → H2*", "times": "1/2", "rev-vdW-DF2": [-0.21, 0.22, 11.6, 12.0, 12.3], "r²SCAN+rVV10": [-0.26, 0.16, 12.2, 12.5, 12.7], "optB88-vdW": [-0.2, 0.26, 11.1, 11.6, 11.9], "RPBE": [-0.21, 0.26, 11.1, 11.6, 11.9], "bonds_at_the_saddle": "H–H 1.97 Å", "log10_prefactor": 13.9}, {"step": "H2* → H2(g)", "times": "1/2", "rev-vdW-DF2": [8.5, 9.6, 10.3], "r²SCAN+rVV10": [0.83, 0.83, 6.6, 8.0, 9.0], "optB88-vdW": [0.59, 0.59, 9.2, 10.2, 10.8], "RPBE": [0.44, 0.44, 10.8, 11.5, 11.9], "log10_prefactor": 15.3}, {"step": "Co* → Co(s)", "note": "r²SCAN+rVV10's energy is left out, since the adatom's borrowed change with spin wouldn't cancel against the solid's own. That functional's simulation still uses it.", "reaction_energy_eV": {"rev-vdW-DF2": -1.12, "optB88-vdW": -1.08, "RPBE": -0.96}}, {"step": "1/2 Co(s) + Si* → 1/2 CoSi2(s)", "times": "2", "reaction_energy_eV": {"rev-vdW-DF2": -0.59, "r²SCAN+rVV10": -0.55, "optB88-vdW": -0.58, "RPBE": -0.57}}]}, {"dose": "SiH4", "sum": "2 SiH4(g) → 4 H2(g) + 2 Si*", "steps": [{"step": "SiH4(g) → SiH4*", "times": "2", "rev-vdW-DF2": [-1.07, 0.0, 5.2, 5.1, 5.1], "r²SCAN+rVV10": [-1.32, 0.0, 5.2, 5.1, 5.1], "optB88-vdW": [-0.95, 0.0, 5.2, 5.1, 5.1], "RPBE": [-0.51, 0.0, 5.2, 5.1, 5.1]}, {"step": "SiH4* → SiH3* + H*, with no saddle by assumption", "times": "2", "note": "Many starts of SiH4* fell apart as they relaxed on the learned potential PET-MAD, so the simulation lets it split and rejoin with no saddle, beside any path that has one. DFT didn't test that.", "reaction_energy_eV": {"rev-vdW-DF2": -0.36, "r²SCAN+rVV10": -0.41, "optB88-vdW": -0.27, "RPBE": -0.25}}, {"step": "SiH3* → SiH2* + H*", "times": "2", "rev-vdW-DF2": [0.04, 0.2, 11.6, 11.9, 12.1], "r²SCAN+rVV10": [-0.02, 0.16, 12.1, 12.3, 12.5], "optB88-vdW": [0.09, 0.25, 11.1, 11.5, 11.8], "RPBE": [0.06, 0.18, 11.8, 12.1, 12.3], "bonds_at_the_saddle": "Si–H 2.28 Å", "log10_prefactor": 13.7}, {"step": "SiH2* → SiH* + H*", "times": "2", "rev-vdW-DF2": [0.24, 0.24, 11.4, 11.8, 12.0], "r²SCAN+rVV10": [0.4, 0.4, 9.8, 10.5, 11.0], "optB88-vdW": [0.25, 0.25, 11.4, 11.8, 12.0], "RPBE": [0.24, 0.24, 11.3, 11.7, 11.9], "bonds_at_the_saddle": "Si–H 2.51 Å", "log10_prefactor": 13.9}, {"step": "SiH* → Si* + H*", "times": "2", "rev-vdW-DF2": [-0.04, 0.01, 12.9, 12.9, 13.0], "r²SCAN+rVV10": [-0.05, 0.0, 13.0, 13.1, 13.1], "optB88-vdW": [-0.04, 0.03, 12.7, 12.8, 12.8], "RPBE": [-0.05, 0.02, 12.9, 12.9, 13.0], "bonds_at_the_saddle": "Si–H 2.17 Å", "log10_prefactor": 13.1}, {"step": "2 H* → H2*", "times": "4", "values": "as above"}, {"step": "H2* → H2(g)", "times": "4", "values": "as above"}]}]}, "competing_reactions": {"fastest_steps_of_each_reactant_and_ligand": {"CoH(PF3)4*": [{"step": "CoH(PF3)4* → CoH(PF3)4(g)", "rev-vdW-DF2": [0.72, 0.72, 10.2, 11.4, 12.3], "r²SCAN+rVV10": [0.84, 0.84, 8.9, 10.4, 11.4], "optB88-vdW": [0.95, 0.95, 7.7, 9.4, 10.5], "RPBE": [-0.58, 0.0, 13.0, 13.1, 13.1], "log10_prefactor": 17.7}, {"step": "CoH(PF3)4* → Co(PF3)4* + H*", "values": "as above"}, {"step": "CoH(PF3)4* + H* → Co(PF3)4* + H2*", "rev-vdW-DF2": [-0.31, 0.33, 9.9, 10.6, 11.0], "r²SCAN+rVV10": [-0.45, 0.44, 8.8, 9.6, 10.3], "optB88-vdW": [-0.32, 0.33, 10.0, 10.6, 11.1], "RPBE": [-0.18, 0.11, 12.3, 12.5, 12.7], "bonds_at_the_saddle": "Co–H 2.03 Å, H–H 0.94 Å", "log10_prefactor": 13.5}], "SiH4*": [{"step": "SiH4* → SiH3* + H*", "rev-vdW-DF2": [-0.36, 0.09, 12.0, 12.1, 12.2], "r²SCAN+rVV10": [-0.41, 0.17, 11.1, 11.4, 11.6], "optB88-vdW": [-0.27, 0.07, 12.2, 12.3, 12.4], "RPBE": [-0.25, 0.11, 11.7, 11.9, 12.0], "bonds_at_the_saddle": "Si–H 1.93 Å", "log10_prefactor": 12.9}, {"step": "SiH4* → SiH4(g)", "rev-vdW-DF2": [1.07, 1.07, 4.8, 6.7, 8.0], "r²SCAN+rVV10": [1.32, 1.32, 2.1, 4.5, 6.1], "optB88-vdW": [0.95, 0.95, 6.0, 7.7, 8.9], "RPBE": [0.51, 0.51, 10.7, 11.6, 12.1], "log10_prefactor": 16.1}], "H2*": [{"step": "H2* → 2 H*", "rev-vdW-DF2": [0.21, 0.43, 9.6, 10.2, 10.7], "r²SCAN+rVV10": [0.26, 0.42, 9.6, 10.3, 10.7], "optB88-vdW": [0.2, 0.46, 9.2, 9.9, 10.4], "RPBE": [0.21, 0.47, 9.1, 9.8, 10.4], "bonds_at_the_saddle": "H–H 1.97 Å", "log10_prefactor": 14.0}, {"step": "H2* → H2(g)", "values": "as above"}], "PF3*": [{"step": "PF3* → PF2* + F*", "rev-vdW-DF2": [0.28, 0.8, 4.3, 5.8, 6.8], "r²SCAN+rVV10": [0.3, 0.9, 3.3, 4.9, 6.1], "optB88-vdW": [0.25, 0.81, 4.2, 5.7, 6.7], "RPBE": [0.31, 0.91, 3.2, 4.8, 6.0], "bonds_at_the_saddle": "F–P 2.08 Å", "log10_prefactor": 12.8}, {"step": "PF3* → PF3(g)", "values": "as above"}]}, "the_precursor_alone": {"about": "One dose and purge of the precursor on the clean face at 400 °C, in rev-vdW-DF2's simulation.", "gases_given_off_less_taken_up_per_nm2": {"SiF4(g)": 3.2, "CoH(PF3)4(g)": -1.4, "SiHF3(g)": 0.94, "H2(g)": 0.21, "PF3(g)": 0.16, "SiF2(g)": 0.025}, "left_on_each_nm2": {"P*": 5.3, "Co*": 0.12, "SiF3*": 0.074}, "one_of_its_routes": "13/2 CoSi(s) + CoH(PF3)4(g) → 13/4 Co2Si(s) + Co(s) + 9/4 SiF4(g) + SiHF3(g) + 4 P*", "steps": [{"step": "CoH(PF3)4(g) → CoH(PF3)4*", "values": "as above"}, {"step": "CoH(PF3)4* → Co(PF3)4* + H*", "values": "as above"}, {"step": "Co(PF3)4* → Co(PF3)3* + PF3*", "values": "as above"}, {"step": "Co(PF3)3* → Co(PF3)2* + PF3*", "values": "as above"}, {"step": "Co(PF3)2* → Co(PF3)* + PF3*", "values": "as above"}, {"step": "Co(PF3)* → Co* + PF3*", "values": "as above"}, {"step": "PF3* → PF2* + F*", "times": "4", "values": "as above"}, {"step": "PF2* → PF* + F*", "times": "4", "rev-vdW-DF2": [-0.38, 0.36, 9.6, 10.2, 10.7], "r²SCAN+rVV10": [-0.29, 0.58, 7.2, 8.3, 9.0], "optB88-vdW": [-0.45, 0.33, 10.0, 10.6, 11.0], "RPBE": [-0.38, 0.39, 9.3, 10.0, 10.5], "bonds_at_the_saddle": "F–P 1.79 Å", "log10_prefactor": 13.4}, {"step": "PF* → F* + P*", "times": "4", "rev-vdW-DF2": [-1.05, 0.22, 10.3, 10.7, 10.9], "r²SCAN+rVV10": [-1.24, 0.23, 10.2, 10.6, 10.9], "optB88-vdW": [-1.0, 0.31, 9.3, 9.9, 10.3], "RPBE": [-0.99, 0.31, 9.3, 9.9, 10.3], "bonds_at_the_saddle": "F–P 1.81 Å", "log10_prefactor": 12.6}, {"step": "Co* → Co(s)", "values": "as above"}, {"step": "2 CoSi(s) → Co2Si(s) + Si*", "times": "13/4", "reaction_energy_eV": {"rev-vdW-DF2": 0.94, "r²SCAN+rVV10": 0.9, "optB88-vdW": 0.84, "RPBE": 0.96}}, {"step": "Si* + F* → SiF*", "times": "13/4", "rev-vdW-DF2": [-0.09, 0.63, 6.1, 7.2, 8.0], "r²SCAN+rVV10": [-0.15, 0.86, 3.6, 5.2, 6.3], "optB88-vdW": [-0.06, 0.61, 6.3, 7.4, 8.2], "RPBE": [-0.08, 0.68, 5.5, 6.8, 7.7], "bonds_at_the_saddle": "F–Si 1.86 Å", "log10_prefactor": 12.8}, {"step": "SiF* + F* → SiF2*", "times": "13/4", "rev-vdW-DF2": [-0.56, 0.15, 10.8, 11.0, 11.2], "r²SCAN+rVV10": [-0.45, 0.19, 10.3, 10.7, 10.9], "optB88-vdW": [-0.65, 0.16, 10.7, 11.0, 11.2], "RPBE": [-0.63, 0.24, 9.8, 10.3, 10.6], "bonds_at_the_saddle": "Si–F 2.15 Å", "log10_prefactor": 12.4}, {"step": "SiF2* + F* → SiF3*", "times": "13/4", "rev-vdW-DF2": [-0.52, 10.5, 10.8, 11.0], "r²SCAN+rVV10": [-0.57, 0.13, 10.6, 10.9, 11.0], "optB88-vdW": [-0.56, 10.5, 10.8, 11.0], "RPBE": [-0.53, 0.27, 9.1, 9.6, 9.9], "bonds_at_the_saddle": "F–Si 2.22 Å", "log10_prefactor": 12.0}, {"step": "SiF3* + H* → SiHF3*", "rev-vdW-DF2": [0.02, 0.21, 11.1, 11.5, 11.7], "r²SCAN+rVV10": [-0.07, 0.16, 11.6, 11.9, 12.1], "optB88-vdW": [0.06, 0.27, 10.4, 10.9, 11.3], "RPBE": [0.04, 0.22, 10.9, 11.3, 11.6], "bonds_at_the_saddle": "Si–H 2.23 Å", "log10_prefactor": 13.3}, {"step": "SiHF3* → SiHF3(g)", "rev-vdW-DF2": [1.18, 1.18, 4.1, 6.2, 7.6], "r²SCAN+rVV10": [1.43, 1.43, 1.4, 3.9, 5.7], "optB88-vdW": [1.15, 1.15, 4.4, 6.4, 7.8], "RPBE": [0.6, 0.6, 10.2, 11.2, 11.9], "log10_prefactor": 16.5}, {"step": "SiF3* + F* → SiF4*", "times": "9/4", "note": "Its top is the highest of several saddles.", "rev-vdW-DF2": [0.64, -3.5, -0.7, 1.2], "r²SCAN+rVV10": [0.64, 1.57, -4.3, -1.4, 0.6], "optB88-vdW": [0.64, 1.51, -3.6, -0.8, 1.1], "RPBE": [0.45, 1.61, -4.8, -1.8, 0.3], "bonds_at_the_saddle": "F–Si 2.25 Å", "log10_prefactor": 12.4}, {"step": "SiF4* → SiF4(g)", "times": "9/4", "rev-vdW-DF2": [0.23, 0.23, 12.8, 13.1, 13.1], "r²SCAN+rVV10": [0.33, 0.33, 11.9, 12.2, 12.5], "optB88-vdW": [0.31, 0.31, 12.0, 12.4, 12.6], "RPBE": [-0.11, 0.0, 13.0, 13.1, 13.1], "log10_prefactor": 15.1}]}, "by_thermodynamics": {"about": "Each reactant's most favourable overall reaction by itself or with the film, whatever its rate, among the calculated solids and this network's gases, by rev-vdW-DF2's free energy at 300 °C.", "CoH(PF3)4": {"reaction": "3 CoSi(s) + CoH(PF3)4(g) → 4 CoP(s) + 3 SiF4(g) + 1/2 H2(g)", "electronic energy, and free energy at 200, 300 and 400 °C with each gas at 1 bar, in eV": {"rev-vdW-DF2": [-9.28, -10.98, -11.29, -11.61], "r²SCAN+rVV10": [-9.38, -11.08, -11.4, -11.71], "optB88-vdW": [-9.64, -11.34, -11.66, -11.97], "RPBE": [-8.66, -10.36, -10.67, -10.99]}, "agreement": "The functionals agree on the sign at 300 °C, where they differ by up to 0.99 eV, or 9% of its mean size."}, "SiH4": {"reaction": "CoSi(s) + SiH4(g) → CoSi2(s) + 2 H2(g)", "electronic energy, and free energy at 200, 300 and 400 °C with each gas at 1 bar, in eV": {"rev-vdW-DF2": [-0.4, -0.92, -1.02, -1.12], "r²SCAN+rVV10": [-0.43, -0.95, -1.04, -1.14], "optB88-vdW": [-0.32, -0.84, -0.93, -1.04], "RPBE": [-0.15, -0.67, -0.77, -0.87]}, "agreement": "The functionals agree on the sign at 300 °C, where they differ by up to 0.27 eV, or 29% of its mean size."}, "H2": "none"}, "decomposition_in_the_gas": {"method": "Single points in Gaussian bases in our DFT code, on PBE0-D3(BJ) structures, for the single steps that a search with the learned potential OrbMol-v2 found likeliest. Saddles have transition-state theory's rates, and bonds that break without one a ceiling, from rejoining at every collision. The rates are for 10 Pa of the vapour in 100 Pa of N2, and are forward ones alone, so less is lost where the products rejoin. Surfaces, chains and routes of several steps aren't counted, and can be far faster. Against 5 measured rates of silanes' and aluminium alkyls' eliminations at high pressure, the rates were off by a mean factor of 18.1 in ωB97M-V, 19.8 in PBE0-D3(BJ) and 86.0 in r²SCAN-D4. As free-energy barriers, in ωB97M-V, 8 differences between them of over 0.2 eV (0.68 on average) were 29% off, and 100% had the right sign. So ωB97M-V missed our pass mark (tenfold, with differences under 50% off and 85% right in sign). No transition metal's rate was checked, nor the slowing at low pressure. These rates aren't in the simulation.", "CoH(PF3)4": {"fastest_at_400_°C": "CoH(PF3)4 → CoH(PF3)3 + PF3", "log10 of a ceiling on the calculated channels' forward rate per second at 200, 300 and 400 °C": {"ωB97M-V": [-0.3, 3.3, 5.7], "PBE0-D3(BJ)": [-1.5, 2.3, 5.0], "r²SCAN-D4": [-3.6, 0.6, 3.5], "ωB97M(2)": [-6.0, -1.4, 1.8], "CCSD(T)": [-2.4, 1.6, 4.3]}}, "SiH4": {"fastest_at_400_°C": "SiH4 → SiH2 + H2", "doubts": ["This molecule is one of the check's. At 837 °C and high pressure, ωB97M-V's rate for single molecules is 7.4 times too slow."], "log10 of the calculated channels' forward rate per second at 200, 300 and 400 °C": {"ωB97M-V": [-13.9, -9.4, -6.3], "PBE0-D3(BJ)": [-14.8, -10.2, -6.9], "r²SCAN-D4": [-15.2, -10.5, -7.2], "ωB97M(2)": [-14.9, -10.2, -7.0], "CCSD(T)": [-14.4, -9.8, -6.7]}}, "H2": {"fastest_at_400_°C": "H2 → 2 H", "log10 of a ceiling on the calculated channels' forward rate per second at 200, 300 and 400 °C": {"ωB97M-V": [-39.8, -31.6, -25.8], "PBE0-D3(BJ)": [-38.0, -30.1, -24.5], "r²SCAN-D4": [-39.4, -31.3, -25.6], "ωB97M(2)": [-39.8, -31.6, -25.8], "CCSD(T)": [-40.2, -31.9, -26.1]}}}}, "simulated_growth": {"about": "Simulated every 25 °C. Growth is the metal's atoms a nm² in the last cycle, and counts from 0.15. It's unlimited, as in chemical vapour deposition, if it's over 30 or if a dose of the precursor by itself still deposits over a quarter as much after 200 to 1,900 s of it, on the shared steps, which lack any traps or routes that this cycle's add. That deposit may then still be changing, by tenfold or more. What one reactant deposits otherwise is named at about that share, and etching is a net loss of the metal. Such rates assume an endless supply of gas. Self-limited growth needn't be saturated, since the cycle may clear the residues that stop a reactant by itself. A window is where growth is self-limited, the metal's share of the deposit is within 9 at.% of the film's, the precursor doesn't go on depositing with its residues, and no foreign solid is named. One is named only if it's favoured at the end of every dose (in unlimited growth, of the precursor's), among the elements and the incomplete set of compounds, nearly all binary, that were calculated. The face also has to hold over one atom a nm² of each of its foreign elements, even if only in whole ligands, so a solid may be favoured within a window too. Of several, the one that gains most for each of its atoms is named, though another may be more stable. All four functionals put every checked deposition from a halide, a carbonyl or RuO4 too far uphill, by about half of its enthalpy's mean size, so a lack of growth, or etching, may be false even where they agree.", "doubt": "Any metal from the precursor by itself grows at this compound face's rates, though it would soon cover the face, so such growth may be false. ", "rev-vdW-DF2": {"°C": [100, 150, 200, 250, 300, 350, 400], "Co in a cycle": [0, 0, 0, 0, 0, 0.011, 0.024], "Si in a cycle": [0, 0, 0, 0, 0.0086, 0.022, 0.047], "Co from the precursor alone": [0, 0, 0.0088, 0.016, 0, 0, 0], "at_400_°C_where_the_cycles_give_no_growth": {"left_on_each_nm2": {"Si*": 15, "P*": 5.7}, "most_limiting_step": "CoH(PF3)4* → Co(PF3)4* + H*, in the dose and purge of CoH(PF3)4. Its barrier on the bare face is 0.28 eV. Made ten times faster both ways, it raises the growth a few cycles later from 0.024 to 0.07, the most of 21 tried that pile up no residue. Over the last 20 of 200 more cycles the mean growth is 0.062 with that haste, and 0.024 without."}}, "r²SCAN+rVV10": {"°C": [100, 150, 200, 250, 300, 350, 400], "Co in a cycle": [0, 0, 0, 0, 0, 0, 0.0089], "Si in a cycle": [0, 0, 0, 0, 0, 0.0091, 0.018], "Co from the precursor alone": [0, 0, 0, 0, 0, 0, 0], "at_400_°C_where_the_cycles_give_no_growth": {"left_on_each_nm2": {"Si*": 15, "P*": 5.2}, "most_limiting_step": "CoH(PF3)4* → Co(PF3)4* + H*, in the dose and purge of CoH(PF3)4. Its barrier on the bare face is 0.32 eV. Made ten times faster both ways, it raises the growth a few cycles later from 0.0089 to 0.024, the most of 21 tried that pile up no residue. Over the last 20 of 200 more cycles the mean growth is 0.024 with that haste, and 0.0089 without."}}, "optB88-vdW": {"°C": [100, 150, 200, 250, 300, 350, 400], "Co in a cycle": [0, 0, 0.012, 0.035, 0.081, 0.15, 0.23], "Si in a cycle": [0, 0.0066, 0.024, 0.069, 0.16, 0.29, 0.47], "Co from the precursor alone": [0.0092, 0.027, 0.037, 0.02, 0.01, 0.015, 0.022], "the same if its residues can form solids": [0.007, 0.011, 0.021, 0, 0, 0.018, 0.051], "earlier_cycles_that_did_grow_where_the_last_doesn't,_if_ten_or_more": {"350 °C": 15}, "at_350_°C_where_the_cycles_give_no_growth": {"left_on_each_nm2": {"Si*": 15, "P*": 6.1}, "most_limiting_step": "CoH(PF3)4* → Co(PF3)4* + H*, in the dose and purge of CoH(PF3)4. Its barrier on the bare face is 0.26 eV. Made ten times faster both ways, it raises the growth a few cycles later from 0.15 to 0.4, the most of 22 tried that pile up no residue. Over the last 20 of 200 more cycles the mean growth is 0.4 with that haste, and 0.15 without."}}, "RPBE": {"°C": [100, 150, 200, 250, 300, 350, 400], "Co in a cycle": [0, 0, 0, 0, 0, 0, 0], "Si in a cycle": [0, 0, 0, 0, 0, 0, 0], "Co from the precursor alone": [0, 0, 0, 0, 0, 0, 0], "at_400_°C_where_the_cycles_give_no_growth": {"left_on_each_nm2": {"Si*": 15}, "most_limiting_step": "CoH(PF3)4* → Co(PF3)4* + H*, in the dose and purge of CoH(PF3)4. Its barrier on the bare face is 0.27 eV. Made ten times faster both ways, it raises the growth a few cycles later from 1.8e-06 to 1.6e-05, the most of 19 tried that pile up no residue. Over the last 20 of 200 more cycles the mean growth is 1.6e-05 with that haste, and 1.8e-06 without."}}, "rev-vdW-DF2, if every adsorbate crowds every other": {"50 to 100 °C": "no growth of CoSi", "125 to 575 °C": "no growth of CoSi, with solid SiP favoured", "600 to 650 °C": "no growth of CoSi, with solid SiP favoured; the precursor by itself deposits more if its residues can form Co2P"}}, "one_simulated_cycle": {"about": "Cycle 7 of rev-vdW-DF2's simulation at 650 °C, on each nm². Only the largest amounts are given.", "doses": [{"dose": "CoH(PF3)4", "gases_given_off_less_taken_up": {"PF3(g)": 0.55, "CoH(PF3)4(g)": -0.16, "SiF2(g)": 0.15, "H2(g)": 0.081}, "left_after_its_purge": {"Si*": 15, "P*": 5.3}, "change_in_solids": {"CoSi2(s)": 0.16}}, {"dose": "SiH4", "gases_given_off_less_taken_up": {"H2(g)": 0.95, "SiH4(g)": -0.47}, "left_after_its_purge": {"Si*": 16, "P*": 5.3}, "change_in_solids": {}}, {"dose": "H2", "gases_given_off_less_taken_up": {"H2(g)": -0.15, "PH3(g)": 0.098}, "left_after_its_purge": {"Si*": 16, "P*": 5.2}, "change_in_solids": {}}]}, "simulated_window_up_to_400_°C": {"rev-vdW-DF2": "none", "r²SCAN+rVV10": "none", "optB88-vdW": "none", "RPBE": "none", "agreement": "No functional has one.", "rev-vdW-DF2, if every adsorbate crowds every other": "none", "self-limited growth, without the window's other conditions": {"rev-vdW-DF2": "none", "r²SCAN+rVV10": "none", "optB88-vdW": "375 to 400 °C", "RPBE": "none"}}}